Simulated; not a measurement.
{"title": "On fluorinated bixbyite Y₂O₃(111), with 3.1 F per nm², Hacac hands one acac to one Y atom, and leaves with one of the surface's halogen atoms", "sort": "barrier of a ligand exchange", "process": "A model of a step in thermal atomic layer etching. Materials and reagents are varied systematically, so this pair needn't be a known or workable etch.", "equation": "F* + Hacac → acac* + HF", "notation": "A star marks what is bound to the surface. Each gas is the one written molecule, though some would condense or form dimers, as those of Al and Ga do strongly. acac is acetylacetonate.", "surface": "fluorinated bixbyite Y₂O₃(111), with 3.1 F per nm². The reacting atom is one of the top Y atoms, chosen for its bonds to F. It starts with 3 O and 3 F as neighbours, of which no F is terminal. Only paths that hand the ligand to that atom were searched.", "series": [{"series": "On fluorides and fluorinated surfaces, Hacac hands one acac to a metal atom, and leaves with one of the surface's halogen atoms", "what_changes": "the surface", "here": "fluorinated bixbyite Y₂O₃(111), with 3.1 F per nm²"}, {"series": "On fluorinated bixbyite Y₂O₃(111), with 3.1 F per nm², a reagent hands one acac to one Y atom, and leaves with one of the surface's halogen atoms", "what_changes": "the reagent", "here": "Hacac"}, {"series": "On fluorinated bixbyite Y₂O₃(111), with 3.1 F per nm², HL hands one L to one Y atom, and leaves with one of the surface's halogen atoms", "what_changes": "the ligand L", "here": "acac"}], "method": {"slab": "The slab was cut from the bulk crystal, with 3 trilayers, of which the lowest is held. Some of the top layer's O were each exchanged for two F, at places that were sought with the learned potential PET-MAD and ranked in r²SCAN+rVV10. Its back has the same ending, which is held too. For this record DFT relaxed all but the 43 held atoms of the slab's 126 (Y₄₈O₆₆F₁₂), in a periodic cell of 14.97 by 14.97 Å at 120° (1.94 nm²) that is 27.5 Å high.", "dft": "Plane-wave PAW DFT, with a cutoff of 570 eV (around which the plane waves fade out), the Γ point alone, Gaussian smearing of 0.02 eV and a dipole correction. Each gas is one molecule in a box, at the same cutoff. Structures were converged on r²SCAN+rVV10's own forces, to 0.03 eV/Å unless a doubt says otherwise, by our optimiser, in which a learned potential only chooses the next point. Each energy is then a single point with a search for lower electronic states, magnetic ones included. The values in HSE06-D3(BJ), rev-vdW-DF2, RPBE and ωB97M-V are such single points on r²SCAN+rVV10's structures, and not those methods' own minima or saddles. RPBE has no dispersion term, so can put a state that dispersion binds, as it does a large adsorbed molecule, far too high.", "search": "Paths were searched with the potential PET-MAD (PET-MAD-S 1.6, learned from r²SCAN without spin), with D3(BJ) added. From 24 choices of reacting atoms it relaxed 224 poses with the bonds half made, tried to climb from 44 of them to saddles, and drove the bonds from 20 other starts, and found 11 paths, repeats included. The choices were of these sorts: H goes to a bridging F of the same Y atom; H goes to a bridging F that isn't bonded to that Y atom. 3 of the lowest paths were then tried in DFT. The record gives one that runs downhill from the gas if there is one, and otherwise the lowest, preferring those without side reactions. A lower path, or another reaction altogether, may exist. Any barrier between the gas and the path's start wasn't searched for in DFT. Where a path's products lie above its saddle, it was ranked mostly by their energy in the potential. The potential also searched for deeper bound states, from about 30 starts in which the ligand had already passed. In r²SCAN+rVV10, none had a rise to the products over 0.1 eV above the path's largest. DFT relaxed the adsorbed complex from a given start, which came from a separate calculation of this gas's adsorption anywhere on this face.", "zero_point_terms": "They are harmonic, from the vibrations of 16 atoms at and around the reacting bonds, with all the others held. None is given for a value whose free molecule isn't wholly among those atoms.", "warnings": "The optimiser's points go through the program's interface for dynamics, which can warn of a trajectory's energy whenever the search jumps to an unrelated structure. A real change of electronic state at a given structure shows against its single point, and is then listed as a doubt."}, "known_errors": ["This sort missed our check against the temperatures at which chlorosilanes begin to exchange Cl for F on fluoride powders, which tests only an order. Over 14 cases, the path's highest point over the free reagent in r²SCAN+rVV10 put 16 of 22 like pairs (73%) in the measured order, where the mark was 75% and chance gives 50%. No other reagent or sort of surface was tested. Si(CH₃)₄, which doesn't react, lay above SiCl₄ on 5 of the 5 fluorides that have both values, where the mark was 5 of 6. No single step's measured barrier was found.", "A search with twice the effort and another seed led DFT to a highest saddle or a product over 0.1 eV lower in 8 of 28 repeated cases (by up to 1.19 eV), and to another sort of outcome in 3. On bare oxides alone, it found a lower one in 4 of 7. A finer k-mesh changed 14 cases' energies by 0.003 eV on average (0.4% of their mean size), and by at most 0.01.", "Molecules and crystals passed our check of the changes between like cases, against measured or tabulated enthalpies, which include the vibrations that these energies lack. r²SCAN+rVV10's mean errors, with their shares of the enthalpies' mean size, were 0.17 eV (5%) for 19 sublimations of halides, 0.10 eV (9%) for 13 gaseous dimers and adducts, 0.31 eV (33%) for 9 gas reactions that each exchange two to four F for Cl (half of it from InF₃ alone) and 0.33 eV (35%) for 4 reactions that form gaseous acetylacetonates. In the first two groups its values mostly lie above the enthalpies. On r²SCAN+rVV10's structures the four shares were 4, 8, 50 and 52% in HSE06-D3(BJ); 11, 10, 39 and 46% in rev-vdW-DF2; 43, 42, 41 and 53% in RPBE; 4, 5, 35 and 24% in ωB97M-V.", "Energies are electronic ones, extrapolated to no smearing, with no zero-point, thermal or entropy terms and no spin–orbit coupling. They hold for this slab and coverage, and the slab's size wasn't varied for this case."], "doubts": ["Some of these results are doubtful; see the notes after them."], "reacting_bonds": {"site_and_mechanism": "H goes to a bridging F that isn't bonded to that Y atom", "bonds_to_form": ["O128–Y102", "H127–F124"], "bonds_to_break": ["H127–O134"]}, "outcome": "No saddle was found on this path. The atoms were dragged into the product's bonding, and fell out of it when they were let go. So as far as it was followed, the step needs only the rise to the products apart. The rest of the way to the gas wasn't calculated.", "values": [{"quantity": "rise with no saddle", "definition": "The energy of the products apart less that of the adsorbed complex. r²SCAN+rVV10 found no saddle on the way. The other methods didn't test for one.", "eV": {"r²SCAN+rVV10": 1.63, "HSE06-D3(BJ)": 1.56, "rev-vdW-DF2": 1.54, "RPBE": 1.17, "ωB97M-V": 1.59}, "agreement": "The slab's 4 methods with dispersion span 0.09 eV, or 6% of r²SCAN+rVV10's value.", "zero_point_term_to_add_eV": {"r²SCAN+rVV10": -0.08}}, {"quantity": "adsorption energy", "definition": "The energy of the adsorbed complex less that of the reactants apart. It's negative where the gas binds, before it reacts.", "eV": {"r²SCAN+rVV10": -1.62, "HSE06-D3(BJ)": -1.74, "rev-vdW-DF2": -1.44, "RPBE": -0.47, "ωB97M-V": -1.67}, "agreement": "The slab's 4 methods with dispersion agree on the sign, and span 0.30 eV, or 19% of r²SCAN+rVV10's value. RPBE, without dispersion, has the same sign as r²SCAN+rVV10."}, {"quantity": "reaction energy", "definition": "The energy of the products apart less that of the reactants apart. It's negative where the step releases energy. The surface after was relaxed from this path's end, and may not be in its lowest form.", "eV": {"r²SCAN+rVV10": 0.01, "HSE06-D3(BJ)": -0.19, "rev-vdW-DF2": 0.11, "RPBE": 0.71, "ωB97M-V": -0.09}, "agreement": "The slab's 4 methods with dispersion disagree on the sign, and span 0.30 eV."}], "notes": ["Once the gas had left, the ligand moved to another atom, from Y102 to Y103 and Y109.", "DFT also converged a saddle of a proposed path, at -0.41 eV from the reactants apart, which isn't on the path that is given."], "states": {"about": "All of these are r²SCAN+rVV10's, unless a key names another method. An atom's number is its place in the cell, and a bonded neighbour is any atom within about 1.3 times the sum of the covalent radii, which at a saddle can be a mere contact. Energies count from the surface before the step, with any arriving gas far away. Stiff vibrations are the harmonic ones above 1300 cm⁻¹, of the atoms around the reacting bonds alone. A slab's gap and edges are those of the whole thin slab at its k-points, surface states and underside included, so they aren't the material's own. Where a molecule has no bound empty level, its LUMO is a state of its box. The dipole is the whole cell's, and is positive where its positive end is on top.", "in_order": [{"state": "the surface before the step", "is": "a minimum", "bonded_neighbours_Å": {"Y102": "O86 2.19, O85 2.19, O84 2.19, F121 2.33, F123 2.33, F122 2.33", "F124": "Y109 2.34, Y103 2.40, Y98 2.85"}, "bader_charges_e": {"Y102": 2.26, "F124": -0.86}, "gap_eV": {"r²SCAN+rVV10": 4.25, "HSE06-D3(BJ)": 5.17}, "band_edges_from_the_vacuum_eV": {"r²SCAN+rVV10": {"highest_filled": -6.06, "lowest_empty": -1.8}, "HSE06-D3(BJ)": {"highest_filled": -6.75, "lowest_empty": -1.59}}, "dipole_e_Å": 0.07}, {"state": "the arriving gas", "is": "a molecule of C₅H₈O₂", "lengths_Å": {"H127–O134": 1.03}, "stiff_vibrations_per_cm": [1336, 1555, 1634, 2609], "bonded_neighbours_Å": {"H127": "O134 1.03", "O128": "C129 1.25", "O134": "H127 1.03, C132 1.31"}, "bader_charges_e": {"H127": 0.64, "O128": -1.2, "O134": -1.2}, "homo_lumo_gap_eV": {"r²SCAN+rVV10": 4.08, "HSE06-D3(BJ)": 4.96}}, {"state": "the adsorbed complex", "is": "a minimum off the path, the lowest that was found with the gas whole, which may lie at another site", "energy_eV": -1.62, "lengths_Å": {"H127–O134": 1.04, "O134–Y97": 2.49, "O128–Y96": 2.49}, "stiff_vibrations_per_cm": [1350, 1510, 1578, 2393], "bonded_neighbours_Å": {"Y96": "O94 2.24, O112 2.25, O93 2.25, O72 2.27, O91 2.31, O128 2.49", "Y97": "O94 2.22, O113 2.24, O95 2.26, O73 2.28, O92 2.34, O134 2.49", "H127": "O134 1.04", "O128": "C129 1.25, Y96 2.49", "O134": "H127 1.04, C132 1.32, Y97 2.49"}, "bader_charges_e": {"Y96": 2.22, "Y97": 2.22, "H127": 0.68, "O128": -1.27, "O134": -1.27, "sum over the atoms from the gas": -0.04}, "gap_eV": {"r²SCAN+rVV10": 2.75, "HSE06-D3(BJ)": 3.81}, "dipole_e_Å": 0.76, "other_bonds_since_the_reactants": "Y96–O128 and Y97–O134 formed, and Y97–F126 parted"}, {"state": "the path's start", "is": "a minimum", "energy_eV": -0.76, "lengths_Å": {"O128–Y102": 3.4, "H127–F124": 1.29, "H127–O134": 1.07}, "other_bonds_since_the_reactants": "Y109–O128 and Y109–O134 formed, and Y109–F124 parted"}, {"state": "the path's end", "is": "no minimum, but the point to which the atoms were dragged", "energy_eV": -0.59, "lengths_Å": {"O128–Y102": 2.71, "H127–F124": 1.07, "H127–O134": 1.29}, "other_bonds_since_the_reactants": "Y109–O128 and Y109–O134 formed, and Y109–F124 parted"}, {"state": "the surface after the step", "is": "a minimum", "lengths_Å": {"O128–Y102": 4.08}, "stiff_vibrations_per_cm": [1401, 1595], "bonded_neighbours_Å": {"Y102": "O86 2.18, O84 2.20, O85 2.20, F123 2.26, F122 2.33, F121 2.35", "O128": "C129 1.25, Y109 2.29", "O134": "C132 1.29, Y103 2.44, Y109 2.54"}, "bader_charges_e": {"Y102": 2.26, "O128": -1.26, "O134": -1.31}, "gap_eV": {"r²SCAN+rVV10": 3.63, "HSE06-D3(BJ)": 4.6}, "band_edges_from_the_vacuum_eV": {"r²SCAN+rVV10": {"highest_filled": -5.67, "lowest_empty": -2.04}, "HSE06-D3(BJ)": {"highest_filled": -6.26, "lowest_empty": -1.66}}, "dipole_e_Å": 0.42, "other_bonds_since_the_reactants": "Y103–O134, Y109–O128 and Y109–O134 formed"}, {"state": "the leaving gas", "is": "a molecule of HF", "lengths_Å": {"H127–F124": 0.92}, "stiff_vibrations_per_cm": [4092], "bonded_neighbours_Å": {"F124": "H127 0.92", "H127": "F124 0.92"}, "bader_charges_e": {"F124": -0.72, "H127": 0.72}, "homo_lumo_gap_eV": {"r²SCAN+rVV10": 9.74, "HSE06-D3(BJ)": 10.74}}]}, "structures": {"about": "Positions in Å of the reacting groups and the atoms that hold them, with the vacuum along +z. The minima and saddles are r²SCAN+rVV10's. The slab is periodic in its plane, so two bonded atoms may be printed a cell apart.", "the path's start": "O84 9.16 14.04 12.32; O85 7.64 10.99 12.32; O86 5.80 13.87 12.33; Y98 2.14 9.64 13.14; Y102 7.53 12.96 13.30; Y103 0.02 12.86 13.39; Y109 4.02 13.24 13.57; F121 7.56 15.06 14.36; F122 9.30 11.97 14.42; F123 5.83 11.81 14.34; F124 1.39 11.36 14.85; H127 2.16 12.18 15.47; O128 5.25 14.12 15.54; C129 4.83 14.87 16.43; C130 5.69 16.00 16.91; C131 3.51 14.75 17.00; C132 2.61 13.79 16.64; C133 1.24 13.68 17.22; O134 2.91 12.90 15.71; H135 5.49 16.27 17.94; H136 5.45 16.87 16.28; H137 6.74 15.76 16.76; H138 3.22 15.45 17.77; H139 0.50 13.98 16.47; H140 1.12 14.33 18.09; H141 1.02 12.65 17.51", "the surface after the step": "O84 9.14 14.05 12.32; O85 7.64 10.97 12.30; O86 5.72 13.85 12.34; Y98 2.18 9.54 13.07; Y102 7.49 12.94 13.25; Y103 0.05 12.96 13.38; Y109 3.87 13.17 13.65; F121 7.45 15.00 14.39; F122 9.28 11.98 14.40; F123 5.85 11.79 14.32; O128 4.39 13.32 15.88; C129 3.81 13.57 16.96; C130 4.66 14.13 18.07; C131 2.43 13.38 17.19; C132 1.52 12.91 16.25; C133 0.07 12.78 16.63; O134 1.81 12.60 15.03; H135 4.14 14.16 19.03; H136 4.96 15.14 17.79; H137 5.57 13.54 18.15; H138 2.04 13.62 18.17; H139 -0.51 13.55 16.11; H140 -0.09 12.90 17.70; H141 -0.32 11.81 16.31"}, "notes_on_the_results": {"doubts": ["The path was followed only to where the leaving halogen is still bonded to the surface, so a saddle may follow, and the rise may be larger.", "In the adsorbed complex, from which the rise with no saddle counts, the gas is bonded to Y96 and Y97 and not to the reacting site. It binds there by 1.62 eV in r²SCAN+rVV10, so much of that value may be its release, and not the reaction's own barrier."]}, "run_times": ["search for a molecule's low forms with the learned potential OrbMol-v2, 2 runs (2 to 15 atoms): 16 to 105 s each on 8 vCPUs (AMD EPYC).", "search for the step's paths with the learned potential PET-MAD and D3(BJ) (141 atoms): 8,555 s on 16 vCPUs (AMD EPYC).", "r²SCAN+rVV10 relaxation, with the learned potential PET-MAD choosing the steps, 13 runs (126 to 141 atoms): 90 to 352 s each on 16 vCPUs (AMD EPYC, AMD EPYC 9755, Intel Xeon).", "r²SCAN+rVV10 single point, with a search for lower electronic states, 15 runs (126 to 141 atoms): 136 to 940 s each on 16 vCPUs (AMD EPYC, AMD EPYC 9755, Intel Xeon, Intel Xeon 6975P-C, Intel Xeon Platinum 8488C).", "r²SCAN+rVV10 relaxation of a molecule in the DFT code, with the learned potential PET-MAD choosing the steps, 3 runs (2 to 15 atoms): 15 to 29 s each on 8 vCPUs (AMD EPYC, AMD EPYC 9755).", "r²SCAN+rVV10 single point of a molecule in the DFT code, with a search for lower electronic states, 5 runs (2 to 15 atoms): 14 to 48 s each on 8 vCPUs (AMD EPYC, AMD EPYC 9755).", "r²SCAN+rVV10 search for saddles and their ends in the DFT code, with the learned potential PET-MAD choosing the steps (141 atoms): 1,980 s on 16 vCPUs (AMD EPYC).", "rev-vdW-DF2 single point of a molecule in the DFT code, with a search for lower electronic states, 4 runs (2 to 15 atoms): 15 to 31 s each on 8 vCPUs (AMD EPYC, AMD EPYC 9755).", "RPBE single point of a molecule in the DFT code, with a search for lower electronic states, 4 runs (2 to 15 atoms): 7 to 18 s each on 8 vCPUs (AMD EPYC).", "HSE06-D3(BJ) single point of a molecule in the DFT code, with a search for lower electronic states, 3 runs (2 to 15 atoms): 12 to 35 s each on 8 vCPUs (AMD EPYC).", "ωB97M-V single point of a molecule in the DFT code, with a search for lower electronic states, 3 runs (2 to 15 atoms): 32 to 111 s each on 8 vCPUs (AMD EPYC).", "rev-vdW-DF2 single point, with a search for lower electronic states, 3 runs (126 to 141 atoms): 57 to 186 s each on 16 vCPUs (AMD EPYC, AMD EPYC 9755).", "RPBE single point, with a search for lower electronic states, 3 runs (126 to 141 atoms): 89 to 181 s each on 16 vCPUs (AMD EPYC 9755, Intel Xeon).", "HSE06-D3(BJ) single point, with a search for lower electronic states (126 atoms): 28 s on one H200.", "ωB97M-V single point, with a search for lower electronic states (126 atoms): 46 s on one H200.", "rev-vdW-DF2 single points on 2 structures in the DFT code, with a search for lower electronic states (141 atoms): 480 s on 16 vCPUs (Intel Xeon Platinum 8259CL).", "RPBE single points on 2 structures in the DFT code, with a search for lower electronic states (141 atoms): 169 s on 16 vCPUs (Intel Xeon 6975P-C).", "HSE06-D3(BJ) single points on 2 structures in the DFT code, with a search for lower electronic states (141 atoms): 50 s on one H100.", "ωB97M-V single points on 2 structures in the DFT code, with a search for lower electronic states (141 atoms): 121 s on one H100.", "r²SCAN+rVV10 force constants by finite differences in the DFT code, 4 runs (126 to 141 atoms): 1,093 to 2,875 s each on 16 vCPUs (AMD EPYC, AMD EPYC 9755, Intel Xeon 6975P-C).", "r²SCAN+rVV10 force constants by finite differences in the DFT code, 2 runs (2 to 15 atoms): 28 to 205 s each on 8 vCPUs (AMD EPYC).", "search for bound states with the learned potential PET-MAD and D3(BJ), 2 runs (141 atoms): 283 to 473 s each on 16 vCPUs (AMD EPYC, Intel Xeon 6975P-C).", "HSE06-D3(BJ) single point, with a search for lower electronic states, 2 runs (139 to 141 atoms): 24 to 25 s each on one H100.", "ωB97M-V single point, with a search for lower electronic states, 2 runs (139 to 141 atoms): 57 to 79 s each on one H100.", "search for low forms with the learned potential PET-MAD and D3(BJ) (139 atoms): 1,670 s on 16 vCPUs (Intel Xeon).", "r²SCAN+rVV10 relaxation of a molecule in the DFT code, with the learned potential OrbMol-v2 choosing the steps, 2 runs (2 to 15 atoms): 12 to 28 s each on 16 vCPUs (AMD EPYC).", "HSE06-D3(BJ) single point of a molecule in the DFT code, with a search for lower electronic states (15 atoms): 13 s on one H200.", "ωB97M-V single point of a molecule in the DFT code, with a search for lower electronic states (15 atoms): 21 s on one H200."]}